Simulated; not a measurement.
{"formula": "HfO2", "space_group": "P4_2/nmc", "property": "effective masses", "method": {"name": "r²SCAN without spin–orbit coupling or phonons, as the bare bands' conductivity masses, averaged over each edge's carriers at 300 K", "program": "The DFT code and BoltzTraP2 26.3.1", "known_error": "In our tests against HSE06 with spin–orbit coupling, r²SCAN's mean masses were 8% off for the electrons of 12 semiconductors and 13% off for the holes of nine, which were mostly too light."}, "notes": ["A carrier's mass is the harmonic mean over directions.", "The distance to the next band is the least at one k-point, among the states within 0.1 eV of the edge.", "The remaining notes are on the crystal's structure and ground state.", "The gap in r²SCAN is typically 20 to 30% too narrow, by our tests."], "structure": {"origin_choice": 2, "cell": {"a": 3.577, "c": 5.202}, "sites": [["Hf", "2a", 0.75, 0.25, 0.75], ["O", "4d", 0.25, 0.25, 0.0539]], "relaxed_in": "r²SCAN", "starting_structure": "a calculated one from the Materials Project"}, "values": {"electron_mass_mₑ": 0.96, "electron_masses_by_direction_mₑ": {"in the ab plane": 0.87, "along c": 1.2}, "electron_density_of_states_mass_mₑ": 1.2, "effective_density_of_conduction_states_at_300_K_per_cm3": 3.3e+19, "conduction_bottom_at": "Γ", "distance_to_the_next_conduction_band_eV": 0.0, "hole_mass_mₑ": 1.9, "hole_masses_by_direction_mₑ": {"in the ab plane": 2.0, "along c": 1.7}, "hole_density_of_states_mass_mₑ": 7.0, "effective_density_of_valence_states_at_300_K_per_cm3": 4.6e+20, "valence_top_at": "Z", "distance_to_the_next_valence_band_eV": 0.0}, "ground_state": {"method": "r²SCAN", "program": "dft", "energy_above_hull_meV_per_atom": 48, "magnetic_order": "none"}, "notes_on_the_results": {"notes": ["Two bands meet at the valence top.", "The remaining notes are on the crystal's structure and ground state.", "The crystal lies 48 meV per atom above another structure of this formula, a measured one (COD 1528988) in space group P2_1/c."]}, "run_times": {"this_property": ["r²SCAN single point with band energies, 6 runs (6 atoms, 150 k-points): from 4 s (bands at 42 k-points) to 14 s (bands at 287 k-points) on 4 vCPUs, summing to 60 s.", "BoltzTraP2, band interpolation and Boltzmann transport (6 atoms, 5 bands, 631 irreducible k-points): 36 s on 4 vCPUs (Intel Xeon).", "Together these used 6.4 vCPU-minutes."]}}